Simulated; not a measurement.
{"formula": "C7H3AsF8N4S3", "space_group": "P-1", "property": "Bader charges", "method": {"name": "r²SCAN+rVV10, with Bader's analysis of the density", "program": "our DFT code", "known_error": "In our tests on over 100 crystals, our DFT code's and VASP's mean charges of an element differed by 0.01 e in the median, and by about 0.3 e at most, in perchlorates, where our DFT code's match a calculation with all the electrons."}, "notes": ["Sites are numbered by element in the order of the structure's list, and are given only where an element's atoms differ by 0.05 e or more.", "A Bader charge is not an oxidation state: in a salt it's usually smaller, and in an alloy it also counts how the atoms share the space.", "Our own script averages the atoms' charges, and gives any maximum of the density on a bond between two like atoms of a non-metal or metalloid to those atoms."], "caution": "The crystal's structure or ground state is in some doubt; see the notes after the results.", "values": {"mean_charges_e": {"C": 0.36, "H": 0.11, "As": 3.26, "N": -1.52, "S": 1.86, "F": -0.7}, "charges_of_unlike_sites_e": {"C1": 0.04, "C2": 0.53, "C3": -0.01, "C4": 0.07, "C5": 1.3, "C6": 0.04, "C7": 0.53, "N1": -1.48, "N2": -1.56, "N3": -1.49, "N4": -1.54}, "mean_basin_volumes_Å3": {"C": 9.7, "H": 6.2, "As": 5.0, "N": 15.6, "S": 17.2, "F": 14.8}}, "structure": {"cell": {"a": 6.501, "b": 7.825, "c": 14.146, "alpha": 84.61, "beta": 83.39, "gamma": 67.32}, "sites": [["C", "2i", -0.0106, 0.2197, 0.4601], ["C", "2i", 0.0159, 0.2144, 0.5558], ["C", "2i", 0.1379, 0.2661, 0.3943], ["C", "2i", 0.1869, 0.252, 0.5895], ["C", "2i", 0.2149, 0.2444, 0.6918], ["C", "2i", 0.3088, 0.3086, 0.4238], ["C", "2i", 0.3295, 0.3004, 0.5202], ["H", "2i", 0.1442, 0.813, 0.5621], ["H", "2i", 0.1191, 0.2706, 0.3189], ["H", "2i", 0.422, 0.3501, 0.3737], ["As", "2i", 0.272, 0.7443, 0.828], ["N", "2i", 0.0288, 0.3195, 0.7477], ["N", "2i", 0.083, 0.3283, 0.9355], ["N", "2i", 0.423, 0.161, 0.7154], ["N", "2i", 0.4747, 0.8418, 0.1019], ["S", "2i", 0.0674, 0.6353, 0.1487], ["S", "2i", 0.3212, 0.2539, 0.9715], ["S", "2i", 0.4084, 0.8952, 0.2092], ["F", "2i", -0.0017, 0.7578, 0.8548], ["F", "2i", 0.1229, 0.8346, 0.3806], ["F", "2i", 0.2044, 0.9569, 0.878], ["F", "2i", 0.2012, 0.8588, 0.7183], ["F", "2i", 0.3445, 0.631, 0.938], ["F", "2i", 0.3409, 0.5308, 0.7786], ["F", "2i", 0.454, 0.2699, 0.1995], ["F", "2i", 0.4867, 0.3483, 0.5499]], "relaxed_in": "r²SCAN+rVV10", "starting_structure": "a measured one from the Crystallography Open Database"}, "ground_state": {"method": "r²SCAN+rVV10", "program": "our DFT code", "energy_above_hull_meV_per_atom": 275, "magnetic_order": "none"}, "notes_on_the_results": {"notes": ["The remaining notes are on the crystal's structure and ground state.", "Its volume ends 5% smaller than in the measured structure from which it began. The calculation leaves out thermal and zero-point expansion.", "In our tests on crystals of molecules, so narrow a gap in r²SCAN+rVV10 was typically 25 to 40% narrower than HSE06's, which may itself be too narrow."]}, "run_times": {"this_property": ["Our DFT code, r²SCAN+rVV10 single point with Bader charges (52 atoms, 72 k-points): 36 s on 16 vCPUs (AMD EPYC)."]}}